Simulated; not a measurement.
{"formula": "Sr3Ni4Sb4", "space_group": "I-43m", "property": "electric field gradients and quadrupole couplings", "method": {"name": "r²SCAN", "program": "our DFT code", "known_error": "In our tests on 74 crystals, 83 quadrupole couplings of various elements lay typically 10% from the measured ones, and within 25% four times in five, though small ones can be far off."}, "notes": ["The gradients are for atoms at rest. Vzz is the tensor's principal value of largest size. A coupling is the size of eQVzz/h, for the isotope's tabulated quadrupole moment Q (Stone, IAEA, INDC(NDS)-0833, 2021).", "Spin–orbit coupling is left out, which can move the gradients at and beside Sb. In our tests it moved some heavy elements' by next to nothing, and Bi's in Bi₂Se₃ by over half.", "The gradient at Ni is less sure than the known error says. In our repeats of gradients over 0.3 × 10²¹ V/m² that passed our other checks, our DFT code's and VASP's sizes differed by over a quarter at 17 of 48 sites of Ni and 12 of 44 of Ir, against 4% of all others."], "caution": "Some of these results are doubtful; see the notes after them.", "values": {"sites": {"Sr": {"Vzz_1e21_V_per_m2": -10.5, "asymmetry": 0.0, "isotope": "87Sr", "quadrupole_coupling_size_MHz": 77.8, "highest_NQR_line_MHz": 13.0}, "Ni": {"Vzz_1e21_V_per_m2": 3.43, "asymmetry": 0.0, "isotope": "61Ni", "quadrupole_coupling_size_MHz": 13.4, "highest_NQR_line_MHz": 6.71}, "Sb": {"Vzz_1e21_V_per_m2": 0.06, "asymmetry": 0.0, "Vzz_axis": "along ⟨111⟩ (towards a neighbouring Ni)", "isotope": "121Sb", "quadrupole_coupling_size_MHz": 0.752, "highest_NQR_line_MHz": 0.226}}}, "structure": {"cell": {"a": 7.934}, "sites": [["Sr", "6b", 0, 0.5, 0.5], ["Ni", "8c", 0.13, 0.13, 0.13], ["Sb", "8c", 0.3134, 0.3134, 0.3134]], "relaxed_in": "r²SCAN", "starting_structure": "a calculated one from the Alexandria database"}, "ground_state": {"method": "r²SCAN", "program": "our DFT code", "energy_above_hull_meV_per_atom": 98, "magnetic_order": "none"}, "notes_on_the_results": {"notes": ["At Sb, a coarser mesh of k-points changes the gradient by 67%.", "Among the atoms of Sb, Vzz lies along 4 different directions.", "By Löwdin's projections, Sb's p orbital along the axis of Vzz holds 1.25 electrons, and the two across it 1.27 each on average. These counts move charge from anions to cations, so they compare only between sites with like neighbours, and to about 0.03 electron. In our tests an imbalance of under 0.2 electron followed the gradient poorly.", "At Sr and Ni, a coarser mesh of k-points may change the gradient by up to a quarter, or by 0.04 × 10²¹ V/m² where it is small."]}, "run_times": {"this_property": ["Our DFT code, r²SCAN single point with electric field gradients, 2 runs (11 atoms): 26 s (7×7×7 k-mesh) and 56 s (10×10×10 k-mesh) on 4 vCPUs (Intel Xeon).", "Our DFT code, r²SCAN single point (11 atoms, 7×7×7 k-mesh): 56 s on 4 vCPUs (Intel Xeon).", "Together these used 9.2 vCPU-minutes."]}}